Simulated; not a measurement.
{"formula": "La6Co2Bi", "space_group": "Immm", "property": "magnetic ground state among collinear orders", "method": {"name": "r²SCAN", "program": "dft", "known_error": "On metals of V to Ni other than oxides and halides in our tests, it told rightly whether a magnet has a net moment or is an antiferromagnet in 82 of 96, made strong magnets' net moments 14% too large on average, and gave moments to 13 of 22 that have no magnetic order. Its competing phases and elements may have used any of our builds. Put on one zero, their energies agreed within 0.13 meV per atom in nine of ten, but about one magnetic run in fifty ended in another state."}, "notes": ["The values leave out spin–orbit coupling.", "r²SCAN puts the magnetic metals Cr, Fe and Co too low in energy beside many of their compounds, so one that has been made can seem unstable, most of all where that element is among its competing phases."], "caution": "Some of these results are doubtful; see the notes after them.", "values": {"magnetic_order": "none", "kind_of_order_is_decided_in_this_method": false, "net_moment_μB_per_formula_unit": 0.0}, "structure": {"cell": {"a": 9.43, "b": 10.414, "c": 11.049}, "sites": [["La", "8l", 0, 0.1995, 0.2725], ["La", "8m", 0.3067, 0, 0.3257], ["La", "8n", 0.1913, 0.1752, 0], ["Co", "4g", 0, 0.3647, 0], ["Co", "4i", 0, 0, 0.1403], ["Bi", "2b", 0, 0.5, 0.5], ["Bi", "2c", 0.5, 0.5, 0]], "relaxed_in": "r²SCAN", "starting_structure": "a calculated one from the Alexandria database"}, "ground_state": {"method": "r²SCAN", "program": "dft", "energy_above_hull_meV_per_atom": 122}, "notes_on_the_results": {"notes": ["A second start reached a lower form with another magnetic state, so the kind of order isn't decided.", "Started from a learned potential's guess instead, DFT relaxes the crystal into another form, with space group Immm and 30.38 Å³ per atom, which is 6 meV per atom lower, and which the energy above the hull doesn't count. That form is antiferromagnetic, with moments of up to 1.05 μB within atomic spheres.", "No lower state came from starting with parallel or opposed spins."]}}